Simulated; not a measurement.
{"formula": "SrCuGaSi2", "space_group": "I-4m2", "property": "electric field gradients and quadrupole couplings", "method": {"name": "r²SCAN", "program": "dft", "known_error": "In our tests on 74 crystals, 83 quadrupole couplings of various elements lay typically 10% from the measured ones, and within 25% four times in five, though small ones can be far off."}, "notes": ["The gradients are for atoms at rest. Vzz is the tensor's principal value of largest size. A coupling is the size of eQVzz/h, for the isotope's tabulated quadrupole moment Q (Stone, IAEA, INDC(NDS)-0833, 2021)."], "caution": "Some of these results are doubtful; see the notes after them.", "values": {"sites": {"Sr": {"Vzz_1e21_V_per_m2": 1.95, "asymmetry": 0.0, "isotope": "87Sr", "quadrupole_coupling_size_MHz": 14.4, "highest_NQR_line_MHz": 2.39}, "Cu": {"Vzz_1e21_V_per_m2": -2.43, "asymmetry": 0.0, "Vzz_axis": "along c", "isotope": "63Cu", "quadrupole_coupling_size_MHz": 12.9, "highest_NQR_line_MHz": 6.45}, "Ga": {"Vzz_1e21_V_per_m2": -5.03, "asymmetry": 0.0, "isotope": "69Ga", "quadrupole_coupling_size_MHz": 20.8, "highest_NQR_line_MHz": 10.4}, "Si": {"Vzz_1e21_V_per_m2": -2.89, "asymmetry": 0.1}}}, "structure": {"cell": {"a": 4.289, "c": 10.02}, "sites": [["Sr", "2a", 0, 0, 0], ["Cu", "2c", 0, 0.5, 0.25], ["Ga", "2d", 0, 0.5, 0.75], ["Si", "4e", 0, 0, 0.3807]], "relaxed_in": "r²SCAN", "starting_structure": "a calculated one from the Alexandria database"}, "ground_state": {"method": "r²SCAN", "program": "dft", "energy_above_hull_meV_per_atom": 50, "magnetic_order": "none"}, "notes_on_the_results": {"notes": ["By Löwdin's projections, Cu's d orbitals hold 9.72 electrons, and dxy + dx²−y² − (dxz + dyz)/2 − dz² is 0.00, with z along the axis of Vzz. These counts move charge from anions to cations, so they compare only between sites with like neighbours, and to about 0.03 electron. A positive imbalance makes Vzz more positive, but uneven p orbitals, which aren't counted, often outweigh it.", "At Sr, Ga and Si, a coarser mesh of k-points may change the gradient by up to a quarter, or by 0.04 × 10²¹ V/m² where it is small."]}, "run_times": {"this_property": ["r²SCAN single point with electric field gradients, 2 runs (5 atoms): 14 s (2,025 k-points) and 24 s (4,608 k-points) on 4 vCPUs (AMD EPYC).", "r²SCAN single point (5 atoms, 972 k-points): 14 s on 4 vCPUs (AMD EPYC).", "Together these used 3.5 vCPU-minutes."]}}